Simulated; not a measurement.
{"formula": "Mn3Al2Si3O12", "space_group": "Ia-3d", "property": "relaxed structure and ground state", "method": {"name": "LDA", "program": "dft", "in_general": "The crystal is relaxed with density functional theory in a plane-wave PAW code, using LDA, the local density approximation, with spin. DFT starts from a learned potential's guess (PET-MAD or PET-OMat) where that lies near the starting structure, and from the starting structure too where the guess goes far. A few collinear magnetic orders are tried wherever a moment survives, and the relaxation keeps the starting symmetry unless such an order lowers it. All this is at 0 K, for perfectly ordered crystals, without zero-point energy, spin–orbit coupling, a Hubbard U or long-range dispersion forces.", "caveats": ["Its PAW files were made for PBE, and in tests two programs' LDA formation energies typically differed by 0.01 eV per atom, and by 0.02 in oxides."]}, "caution": "Some of these results are doubtful; see the notes after them.", "values": {"volume_Å3_per_atom": 9.45, "density_g_per_cm3": 4.35, "formation_energy_eV_per_atom": -2.644, "band_gap_eV": 1.98, "least_direct_gap_eV": 1.98, "magnetic_order": "antiferromagnetic", "net_spin_moment_μB_per_formula_unit": 0.0, "largest_atomic_spin_moment_μB": 4.17}, "structure": {"cell": {"a": 11.477}, "sites": [["Mn", "24c", 0.125, 0, 0.25], ["Al", "16a", 0, 0, 0], ["Si", "24d", 0.375, 0, 0.25], ["O", "96h", 0.0342, 0.0493, 0.6521]], "relaxed_in": "LDA", "starting_structure": "a measured one from the Crystallography Open Database", "before_relaxation": {"space_group": "Ia-3d", "cell": {"a": 11.615}, "sites": [["Mn", "24c", 0.125, 0, 0.25], ["Al", "16a", 0, 0, 0], ["Si", "24d", 0.375, 0, 0.25], ["O", "96h", 0.0348, 0.0479, 0.6523]]}}, "measured": ["Measured at 298 K: a = 11.615 Å (Rodehorst et al., American Mineralogist 87, 542, 2002; COD 9002692). The relaxed volume is 3.5% smaller. In the measured cell, the relaxed fractional coordinates put every atom within 0.02 Å of its measured place."], "notes_on_the_results": {"notes": ["Relaxed Mn₃Al₂Si₃O₁₂: space group Ia-3d, 80 atoms in the primitive cell, 9.45 Å³ per atom, 4.35 g/cm³", "Neighbours: Mn has 8 O (4 at 2.22 and 4 at 2.36 Å). Al has 6 O at 1.88 Å [AlO₆ octahedron]. Si has 4 O at 1.63 Å [SiO₄ tetrahedron, angles 101 to 114°]. O has 1 Si at 1.63 Å, 1 Al at 1.88 Å (Si–O–Al 132°) and 2 Mn at 2.22 and 2.36 Å. The shortest Mn–Si distance is 2.87 Å, Mn–Al 3.21 Å, Al–Si 3.21 Å, Mn–Mn 3.51 Å and Si–Si 3.51 Å.", "Formation energy: −2.644 eV per atom, from α-Mn (space group I-43m), fcc Al (space group Fm-3m), Si (space group Fd-3m) and O₂ molecules.", "Magnetism: antiferromagnetic, with no net moment. Spins are opposed in 2/3 of the Mn–Mn pairs at 3.51 Å. The moments within atomic spheres, whose radii are about 0.4 of each atom's shortest bond and so grow with it, are Mn ±4.16; O ±0.05 and 0.00 μB.", "This is the lowest state found from 21 collinear starts. On the structure relaxed from parallel spins, rougher runs with fewer k-points give the states these energies in meV per Mn, by the share of Mn–Mn pairs that are opposed: this order (2/3 at 3.51 Å, 1/3 at 5.37 Å, 2/3 at 5.74 Å and 2/3 at 6.42 Å), −21; 2/3 at 3.51 Å, 1/3 at 5.37 Å, all at 5.74 Å and half at 6.42 Å, −21; 2/3 at 3.51 Å, 5/12 at 5.37 Å, 2/3 at 5.74 Å and half at 6.42 Å, −19.6; 2/3 at 3.51 Å, 1/3 at 5.37 Å, 2/3 at 5.74 Å and 1/3 at 6.42 Å, −19.4; parallel, 0. With the full k-points, and relaxed only where that promised a gain, this state lies 21 meV per Mn below parallel spins. Relaxing this order promised next to no gain, so its structure is the one to which the parallel start relaxed. The list leaves out further states, from −18.7 up.", "By our own fit to the orders' energies, the Mn–Mn pairs at 3.51 Å favour opposed spins, yet this order has 1/3 of them parallel. So a non-collinear order, which this search leaves out, is likely to be lower.", "Band gap (LDA): 1.98 eV, direct, at N."]}, "run_times": {"this_calculation": ["The learned potential PET-OMat, first guess at the structure, which DFT may not use (80 atoms): 19 s on 4 vCPUs (Intel Xeon).", "LDA single point, 12 runs (spin-polarised): from 11 s (80 atoms, 3×3×3 k-mesh) to 67 s (80 atoms, 4×4×4 k-mesh) on 16 vCPUs, summing to 5.7 min.", "LDA single point, 14 runs (80 atoms, 2×2×2 k-mesh, spin-polarised, light settings): 23 to 34 s each on 4 vCPUs (AMD EPYC), summing to 6.9 min.", "LDA relaxation (80 atoms, 3×3×3 k-mesh, spin-polarised, 5 steps): 20 s on 16 vCPUs (AMD EPYC).", "LDA single point with band energies, 2 runs (80 atoms, 4×4×4 k-mesh, spin-polarised): 2.4 min (bands at 50 k-points) and 4.5 min (bands at 56 k-points) on 16 vCPUs (AMD EPYC).", "Together these used 3.9 vCPU-hours."]}}